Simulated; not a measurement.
{"molecule": "Mo(cod)(CO)2", "what": "How dicarbonyl(1,5-cyclooctadiene)molybdenum ionises, takes up an electron and breaks into ions, in the gas", "formula": "C10H12MoO2", "ligands": {"cod": "1,5-cyclooctadiene", "CO": "carbonyl"}, "about": "Each species is calculated as one molecule in vacuum, in its lowest form found. Molecules are chosen to fill series, and some have never been made.", "series": ["The ions of Mo(CO)2L (L neutral), in the gas", "The ions of Mo(cod)(CO)ₙ, in the gas", "Ions by the loss of L from Mo(CO)2L (L neutral), in the gas", "Ions by the loss of cod from Mo(cod)(CO)ₙ, in the gas", "Ions by the loss of CO from Mo(CO)2L (L neutral), in the gas", "Ions by the loss of CO from Mo(cod)(CO)ₙ, in the gas"], "method": {"program": "PySCF 2.15.1, with density fitting. Our own code converges most of its orbitals, by direct minimisation, moves the atoms, and does some of its sums in a faster order.", "structures": "Relaxed in ωB97X-D3(BJ) and def2-TZVP (def2-SVP on C and H past 12 atoms), with core potentials beyond Kr, and with diffuse s and p functions for an anion. Differences of its forces gave the harmonic vibrations. Hirshfeld's charges and spins rest on spherical, spin-restricted Hartree–Fock atoms in their ground configurations, with fractional fillings.", "search": "A neutral's shapes, conformers and spins were searched with the learned potential OrbMol-v2, and then with DFT. Each ion was relaxed in its likely spins, first in def2-SVP, from the neutral's structure, from forms that the potential proposed and, with up to 8 atoms, from stretched and bent ones. It's the lowest form that any start reached, even if its bonds changed. Other isomers weren't searched for, and may lie lower.", "energies": "Differences of single points on those structures, with all electrons and scalar relativity (X2C), in x2c-TZVPPall with diffuse s, p and d functions (on H, x2c-TZVPall with a diffuse s). Each electronic state is the lowest found in ωB97X-D3(BJ), and the other methods start from it. Open shells are unrestricted, and so is a singlet where that was found to lower it. The main method is ωB97M-V, whose VV10 term is added after convergence, and B2GP-PLYP is a double hybrid. Each species has the spin that is lowest in ωB97M-V, unless all three other functionals put another lower. PBE0, and r²SCAN more so, tend to spread a hole or an extra electron too widely, which makes such ions too stable. An anion counts only if it holds its electron, in ωB97M-V and at its own structure, since the energy of one that doesn't depends on the basis.", "shared_terms": "Every method's value includes the same spin–orbit shift, from two-component X2C with Boettger's screening, in a split-valence basis, with 30% exact and 70% non-collinear Slater exchange, whose spin part is scaled where a transition metal's spin would otherwise change. In tests that scaling itself lowered a state by up to 0.14 eV (2% of an ionisation energy), and which states had it isn't recorded. The shift can also miss much of a degenerate level's lowering, which matters most in small radicals of heavy metals. Adiabatic values and thresholds are for 0 K, with the same unscaled zero-point energies. Vertical ones have none. An affinity is positive where the anion lies below the neutral.", "neutrals_whose_search_was_refined_in_PBE0-D3(BJ)_in_dft": ["Mo(CO)2", "cod", "CO"]}, "checks_against_measurements": ["On 24 measured vertical ionisation energies of transition metals' compounds (d⁰ and d¹⁰ halides and oxides, metallocenes and two carbonyls), ωB97M-V is off by a mean of 0.22 eV (2.3%), which passes the limit of 5% that was set beforehand, as do its trends. It had no case like this one, so this counts as unchecked.", "On 23 measured adiabatic ionisation energies of transition metals' compounds (small oxides, carbonyls, Cp compounds and three monofluorides), ωB97M-V is off by a mean of 0.22 eV (2.9%), which passes the limit of 5% that was set beforehand, as do its trends. It had no case like this one, so this counts as unchecked.", "On 36 measured adiabatic electron affinities of transition metals' compounds (mostly oxides and carbonyls, with only two halides), ωB97M-V is off by a mean of 0.20 eV (9.8%), which passes the limit of 12% that was set beforehand, as do its trends. It had no case like this one, so this counts as unchecked.", "On 14 measured vertical detachment energies (two thirds of them of metal halides' closed-shell anions), ωB97M-V is off by a mean of 0.13 eV (2.7%), but that is too few to judge. It gave no value for 1 more. Its mean signed error is -2.0%, and its largest is 0.22 eV. Its differences between related molecules are 17% off, and 5 of the 5 that are clearly not zero have the right sign. The other methods' mean errors are PBE0-D3(BJ) 11.1% on 14, r²SCAN-D4 15.0% on 14, B2GP-PLYP-D3(BJ) 5.4% on 14, CCSD(T) 1.2% on 14.", "On 16 measured thresholds of dissociative ionisation (of halomethanes, three hydrides and three carbonyls), ωB97M-V is off by a mean of 0.25 eV (2.1%), which passes the limit of 3% that was set beforehand, as do its trends. It had no case like this one, so this counts as unchecked.", "Vertical affinities and the other thresholds have no check of their own."], "check_of_the_search": "120 of these molecules, of up to 25 atoms, were drawn at random and calculated again from other starts, with twice the search. Of 63 main-group ones, 59 kept their ionisation energies and adiabatic affinity within 0.05 eV (about 0.5% of an ionisation energy), and in 1 a value changed by over 0.2 eV or only one search found the ion. Of 57 with a transition metal, 54 kept their ionisation energies and adiabatic affinity within 0.05 eV (about 0.5% of an ionisation energy), and in none a value changed by over 0.2 eV or only one search found the ion.", "check_in_a_second_code": "Psi4 1.11 repeated ωB97M-V's single points for 56 small molecules drawn at random, from its own first guess and with no search for the electronic state. Of 99 adiabatic ionisation energies and affinities, 88 agree within 0.02 eV (about 0.2% of an ionisation energy, or 1% of an affinity), and 9 differ by over 0.1 eV. In 8 of those Psi4's total energies are the higher, as they would be if it stopped in a higher state. The median difference is 0.3 meV. ", "doubts": ["Some of these results are doubtful; see the notes after them."], "ionisation": {"vertical_ionisation_energy": {"eV": {"ωB97M-V": 6.48, "PBE0-D3(BJ)": 6.56, "r²SCAN-D4": 6.59, "B2GP-PLYP-D3(BJ)": 6.75}, "agreement": "They agree on its sign, and span 0.27 eV (4% of ωB97M-V's).", "of_which_eV": {"spin–orbit": 0.0}}, "adiabatic_ionisation_energy": {"eV": {"ωB97M-V": 6.2, "PBE0-D3(BJ)": 6.36, "r²SCAN-D4": 6.43, "B2GP-PLYP-D3(BJ)": 6.57}, "agreement": "They agree on its sign, and span 0.37 eV (6% of ωB97M-V's).", "of_which_eV": {"zero-point": 0.0, "spin–orbit": 0.0}}, "the_ion's_relaxation_from_the_neutral's_structure_in_ωB97M-V_eV": -0.29, "the_orbital_that_is_emptied_in_ωB97M-V": {"percent_on": {"Mo 4d": 73, "C 2p": 12, "O 2p": 10}, "rms_radius_Å": 1.6, "without_that_electron_it_is_a": "doublet"}}, "attachment": {"vertical_electron_affinity": {"eV": {"ωB97M-V": 0.78, "PBE0-D3(BJ)": 0.87, "r²SCAN-D4": 0.92, "B2GP-PLYP-D3(BJ)": 0.87}, "agreement": "They agree on its sign, and span 0.14 eV (18% of ωB97M-V's).", "of_which_eV": {"spin–orbit": 0.0}}, "adiabatic_electron_affinity": {"eV": {"ωB97M-V": 1.05, "PBE0-D3(BJ)": 1.12, "r²SCAN-D4": 1.2, "B2GP-PLYP-D3(BJ)": 1.08}, "agreement": "They agree on its sign, and span 0.15 eV (14% of ωB97M-V's).", "of_which_eV": {"zero-point": 0.1, "spin–orbit": 0.0}}, "anion's_vertical_detachment_energy": {"eV": {"ωB97M-V": 1.4, "PBE0-D3(BJ)": 1.45, "r²SCAN-D4": 1.47, "B2GP-PLYP-D3(BJ)": 1.41}, "agreement": "They agree on its sign, and span 0.07 eV (5% of ωB97M-V's).", "of_which_eV": {"spin–orbit": 0.0}}, "the_ion's_relaxation_from_the_neutral's_structure_in_ωB97M-V_eV": -0.17, "the_extra_electron's_orbital_in_the_relaxed_anion_in_ωB97M-V": {"percent_on": {"C 2p": 44, "Mo 4d": 33, "O 2p": 8, "C 2s": 5, "beyond the free atoms' filled and partly filled shells": 6}, "rms_radius_Å": 2.2, "without_that_electron_it_is_a": "singlet"}}, "breaking": {"a_threshold_is": "The least energy that an electron has to bring, for two parts at rest in their lowest forms. An ion can appear later than that, since no barrier or rate of breaking is calculated, and attachment happens only at the molecule's resonances, which aren't calculated either. A negative threshold means that the step gives out energy. To break a bond into neutrals or an ion pair, an electron usually has to excite the molecule first, which can take several eV more than the energy given. Only the breaks that are listed were calculated, and another, such as one within a ligand or the loss of H2 or HX, may need less.", "breaks": [{"parts": [{"species": "Mo(CO)2", "name": "dicarbonylmolybdenum", "spins": {"Mo(CO)2": "triplet", "Mo(CO)2⁺": "sextet", "Mo(CO)2⁻": "doublet"}, "in_ωB97M-V_eV": {"adiabatic ionisation energy": 6.62, "adiabatic electron affinity": 1.09}}, {"species": "cod", "name": "1,5-cyclooctadiene", "spins": {"cod": "singlet", "cod⁺": "doublet"}, "in_ωB97M-V_eV": {"adiabatic ionisation energy": 8.54}, "notes": ["No form of cod⁻ was found that holds its electron and lies less than 1 eV above cod, in ωB97X-D3(BJ) and without zero-point energy."]}], "thresholds": [{"bond dissociation energy at 0 K": "Mo(cod)(CO)2 → Mo(CO)2 + cod", "eV": {"ωB97M-V": 2.85, "PBE0-D3(BJ)": 2.99, "r²SCAN-D4": 2.96, "B2GP-PLYP-D3(BJ)": 3.3}, "agreement": "They agree on its sign, and span 0.45 eV (16% of ωB97M-V's).", "of_which_eV": {"zero-point": -0.07, "spin–orbit": 0.0}}, {"dissociative ionisation": "e⁻ + Mo(cod)(CO)2 → Mo(CO)2⁺ + cod + 2 e⁻", "eV": {"ωB97M-V": 9.48, "PBE0-D3(BJ)": 10.07, "r²SCAN-D4": 10.29, "B2GP-PLYP-D3(BJ)": 10.43}, "agreement": "They agree on its sign, and span 0.95 eV (10% of ωB97M-V's).", "of_which_eV": {"zero-point": -0.11, "spin–orbit": 0.0}, "dissociation_energy_of_Mo(cod)(CO)2⁺_into_these_in_ωB97M-V_eV": 3.28}, {"dissociative ionisation": "e⁻ + Mo(cod)(CO)2 → Mo(CO)2 + cod⁺ + 2 e⁻", "eV": {"ωB97M-V": 11.39, "PBE0-D3(BJ)": 11.33, "r²SCAN-D4": 11.21, "B2GP-PLYP-D3(BJ)": 11.82}, "agreement": "They agree on its sign, and span 0.61 eV (5% of ωB97M-V's).", "of_which_eV": {"zero-point": -0.13, "spin–orbit": 0.0}, "dissociation_energy_of_Mo(cod)(CO)2⁺_into_these_in_ωB97M-V_eV": 5.19}, {"dissociative attachment": "e⁻ + Mo(cod)(CO)2 → Mo(CO)2⁻ + cod", "eV": {"ωB97M-V": 1.76, "PBE0-D3(BJ)": 1.72, "r²SCAN-D4": 1.58, "B2GP-PLYP-D3(BJ)": 1.95}, "agreement": "They agree on its sign, and span 0.37 eV (21% of ωB97M-V's).", "of_which_eV": {"zero-point": -0.08, "spin–orbit": 0.0}, "dissociation_energy_of_Mo(cod)(CO)2⁻_into_these_in_ωB97M-V_eV": 2.81}, {"ion pair": "e⁻ + Mo(cod)(CO)2 → Mo(CO)2⁻ + cod⁺ + e⁻", "eV": {"ωB97M-V": 10.3, "PBE0-D3(BJ)": 10.06, "r²SCAN-D4": 9.82, "B2GP-PLYP-D3(BJ)": 10.48}, "agreement": "They agree on its sign, and span 0.66 eV (6% of ωB97M-V's).", "of_which_eV": {"zero-point": -0.15, "spin–orbit": 0.0}}]}, {"parts": [{"species": "Mo(cod)(CO)", "name": "carbonyl(1,5-cyclooctadiene)molybdenum", "spins": {"Mo(cod)(CO)": "singlet", "Mo(cod)(CO)⁺": "doublet", "Mo(cod)(CO)⁻": "doublet"}, "in_ωB97M-V_eV": {"adiabatic ionisation energy": 5.73, "adiabatic electron affinity": 0.88}}, {"species": "CO", "name": "carbon monoxide", "spins": {"CO": "singlet", "CO⁺": "doublet"}, "in_ωB97M-V_eV": {"adiabatic ionisation energy": 14.21}, "notes": ["No form of CO⁻ was found that holds its electron and lies less than 1 eV above CO, in ωB97X-D3(BJ) and without zero-point energy."]}], "thresholds": [{"bond dissociation energy at 0 K": "Mo(cod)(CO)2 → Mo(cod)(CO) + CO", "eV": {"ωB97M-V": 1.77, "PBE0-D3(BJ)": 2.08, "r²SCAN-D4": 2.15, "B2GP-PLYP-D3(BJ)": 2.06}, "agreement": "They agree on its sign, and span 0.38 eV (21% of ωB97M-V's).", "of_which_eV": {"zero-point": -0.14, "spin–orbit": 0.0}}, {"dissociative ionisation": "e⁻ + Mo(cod)(CO)2 → Mo(cod)(CO)⁺ + CO + 2 e⁻", "eV": {"ωB97M-V": 7.5, "PBE0-D3(BJ)": 7.83, "r²SCAN-D4": 7.96, "B2GP-PLYP-D3(BJ)": 8.02}, "agreement": "They agree on its sign, and span 0.52 eV (7% of ωB97M-V's).", "of_which_eV": {"zero-point": -0.08, "spin–orbit": 0.0}, "dissociation_energy_of_Mo(cod)(CO)2⁺_into_these_in_ωB97M-V_eV": 1.3}, {"dissociative ionisation": "e⁻ + Mo(cod)(CO)2 → Mo(cod)(CO) + CO⁺ + 2 e⁻", "eV": {"ωB97M-V": 15.99, "PBE0-D3(BJ)": 16.05, "r²SCAN-D4": 15.98, "B2GP-PLYP-D3(BJ)": 16.09}, "agreement": "They agree on its sign, and span 0.11 eV (1% of ωB97M-V's).", "of_which_eV": {"zero-point": -0.13, "spin–orbit": 0.0}, "dissociation_energy_of_Mo(cod)(CO)2⁺_into_these_in_ωB97M-V_eV": 9.79}, {"dissociative attachment": "e⁻ + Mo(cod)(CO)2 → Mo(cod)(CO)⁻ + CO", "eV": {"ωB97M-V": 0.9, "PBE0-D3(BJ)": 1.16, "r²SCAN-D4": 1.13, "B2GP-PLYP-D3(BJ)": 1.33}, "agreement": "They agree on its sign, and span 0.43 eV (48% of ωB97M-V's).", "of_which_eV": {"zero-point": -0.23, "spin–orbit": 0.0}, "dissociation_energy_of_Mo(cod)(CO)2⁻_into_these_in_ωB97M-V_eV": 1.94}, {"ion pair": "e⁻ + Mo(cod)(CO)2 → Mo(cod)(CO)⁻ + CO⁺ + e⁻", "eV": {"ωB97M-V": 15.11, "PBE0-D3(BJ)": 15.13, "r²SCAN-D4": 14.96, "B2GP-PLYP-D3(BJ)": 15.35}, "agreement": "They agree on its sign, and span 0.39 eV (3% of ωB97M-V's).", "of_which_eV": {"zero-point": -0.23, "spin–orbit": 0.0}}]}], "notes": ["In ωB97M-V the lowest dissociative ionisation here is e⁻ + Mo(cod)(CO)2 → Mo(cod)(CO)⁺ + CO + 2 e⁻, at 7.50 eV. It's the lowest in the other methods too.", "In ωB97M-V the lowest dissociative attachment here is e⁻ + Mo(cod)(CO)2 → Mo(cod)(CO)⁻ + CO, at 0.90 eV. It's the lowest in the other methods too."]}, "structures": [{"species": "Mo(cod)(CO)2", "spin": "singlet", "spins_relaxed": ["singlet", "triplet", "quintet"], "starts_relaxed": {"by the learned potential": 58, "by DFT": 5}, "in_ωB97X-D3(BJ)": {"parts": [{"part": "Mo", "count": 1, "Hirshfeld_charge_e": 0.42}, {"part": "cod", "count": 1, "distances_Å": {"Mo–C": [2.165, 2.237, 2.297, 2.355]}, "Hirshfeld_charge_e": -0.1}, {"part": "CO", "count": 1, "distances_Å": {"Mo–C": 1.966}, "Hirshfeld_charge_e": -0.18}, {"part": "CO", "count": 1, "distances_Å": {"Mo–C": 1.933}, "Hirshfeld_charge_e": -0.13}], "angles_degrees": {"C–Mo–C": [85], "C–Mo–cod": [95, 137]}, "zero_point_energy_eV": 5.47, "atoms_Å": "Mo 0.000 0.000 0.000; C 2.844 1.408 -0.342; C 3.011 0.534 0.920; C 2.034 -0.619 1.012; C 1.752 -1.484 -0.038; C 2.434 -1.416 -1.398; C 1.653 -0.591 -2.441; C 0.898 0.606 -1.875; C 1.416 1.488 -0.885; H 3.184 2.426 -0.101; H 3.514 1.058 -1.143; H 4.044 0.143 0.973; H 2.879 1.159 1.816; H 1.781 -0.945 2.029; H 1.275 -2.441 0.223; H 2.569 -2.440 -1.778; H 3.448 -1.012 -1.270; H 2.336 -0.269 -3.251; H 0.913 -1.249 -2.931; H 0.187 1.039 -2.590; H 1.009 2.503 -0.907; C -1.642 0.956 -0.503; O -2.560 1.582 -0.827; C 0.219 1.412 1.302; O 0.352 2.282 2.051"}}, {"species": "Mo(cod)(CO)2⁺", "spin": "doublet", "⟨S²⟩_in_ωB97M-V": 0.76, "spins_relaxed": ["doublet", "quartet"], "starts_relaxed": {"by the learned potential": 48, "by DFT": 5}, "in_ωB97X-D3(BJ)": {"parts": [{"part": "Mo", "count": 1, "Hirshfeld_charge_e": 0.57, "Hirshfeld_spin": 0.81}, {"part": "cod", "count": 1, "distances_Å": {"Mo–C": [2.157, 2.26, 2.301, 2.4]}, "Hirshfeld_charge_e": 0.34, "Hirshfeld_spin": 0.06}, {"part": "CO", "count": 1, "distances_Å": {"Mo–C": 2.105}, "Hirshfeld_charge_e": 0.11, "Hirshfeld_spin": 0.13}, {"part": "CO", "count": 1, "distances_Å": {"Mo–C": 1.946}, "Hirshfeld_charge_e": -0.02, "Hirshfeld_spin": 0.0}], "angles_degrees": {"C–Mo–C": [89], "C–Mo–cod": [94, 140]}, "zero_point_energy_eV": 5.474, "atoms_Å": "Mo 0.000 0.000 0.000; C 2.494 1.858 -0.741; C 3.024 0.992 0.420; C 2.295 -0.316 0.626; C 1.931 -1.192 -0.377; C 2.255 -0.993 -1.851; C 1.115 -0.326 -2.646; C 0.422 0.831 -1.945; C 0.999 1.743 -1.036; H 2.714 2.910 -0.511; H 3.041 1.641 -1.670; H 4.095 0.773 0.264; H 2.975 1.560 1.360; H 2.265 -0.689 1.658; H 1.631 -2.206 -0.068; H 2.466 -1.976 -2.297; H 3.183 -0.415 -1.942; H 1.486 0.009 -3.631; H 0.343 -1.082 -2.882; H -0.504 1.154 -2.438; H 0.430 2.666 -0.888; C -2.001 0.634 -0.160; O -3.058 1.023 -0.242; C 0.269 1.321 1.403; O 0.445 2.115 2.206"}}, {"species": "Mo(cod)(CO)2⁻", "spin": "doublet", "⟨S²⟩_in_ωB97M-V": 0.76, "spins_relaxed": ["doublet", "quartet"], "electronic_energies_of_other_low_spins_over_this_one_eV": {"quartet": {"ωB97M-V": 0.36, "PBE0-D3(BJ)": 0.36, "r²SCAN-D4": 0.36, "B2GP-PLYP-D3(BJ)": 0.58}}, "starts_relaxed": {"by the learned potential": 44, "by DFT": 5}, "in_ωB97X-D3(BJ)": {"parts": [{"part": "Mo", "count": 1, "Hirshfeld_charge_e": 0.32, "Hirshfeld_spin": 0.4}, {"part": "cod", "count": 1, "distances_Å": {"Mo–C": [2.173, 2.207, 2.228, 2.264]}, "Hirshfeld_charge_e": -0.71, "Hirshfeld_spin": 0.33}, {"part": "CO", "count": 1, "distances_Å": {"Mo–C": 1.96}, "Hirshfeld_charge_e": -0.37, "Hirshfeld_spin": 0.24}, {"part": "CO", "count": 1, "distances_Å": {"Mo–C": 1.949}, "Hirshfeld_charge_e": -0.24, "Hirshfeld_spin": 0.03}], "angles_degrees": {"C–Mo–C": [89], "C–Mo–cod": [101, 137]}, "zero_point_energy_eV": 5.369, "atoms_Å": "Mo 0.000 0.000 0.000; C 2.830 1.316 -0.433; C 2.997 0.426 0.819; C 1.948 -0.667 0.942; C 1.598 -1.545 -0.143; C 2.315 -1.508 -1.492; C 1.622 -0.598 -2.530; C 0.831 0.562 -1.927; C 1.384 1.445 -0.931; H 3.216 2.324 -0.200; H 3.468 0.943 -1.253; H 4.025 0.003 0.837; H 2.916 1.063 1.716; H 1.843 -1.073 1.960; H 1.228 -2.538 0.163; H 2.374 -2.534 -1.899; H 3.363 -1.193 -1.348; H 2.368 -0.230 -3.270; H 0.905 -1.210 -3.104; H 0.143 1.018 -2.652; H 1.029 2.481 -0.971; C -1.726 0.685 -0.628; O -2.734 1.160 -1.009; C 0.098 1.482 1.261; O 0.234 2.419 1.943"}}], "notes_on_the_results": {"doubts": ["ωB97M-V lies 0.59 eV outside the other functionals' range for e⁻ + Mo(cod)(CO)2 → Mo(CO)2⁺ + cod + 2 e⁻ (and over 0.3 eV for 1 more threshold), so the main value is unsure. In smaller compounds of transition metals where it did so, CCSD(T) usually lay towards the others.", "The singlet of Mo(CO)2 lies too close to its triplet to be sure of its spin.", "In the reference determinant of B2GP-PLYP-D3(BJ), Mo(cod)(CO)⁻ is a mixture of spins (⟨S²⟩ is 1.05, against 0.75 for a pure doublet), which makes B2GP-PLYP-D3(BJ) less sure."]}, "run_times": ["search over shapes, conformers and spins, with the learned potential OrbMol-v2, 2 runs (23 to 25 atoms): 174 to 241 s each on 4 vCPUs (AMD EPYC).", "ωB97X-D3(BJ) relaxations of a neutral species, with its vibrations, and its single points in four functionals and with spin–orbit coupling, and its ions at that structure, its Hartree–Fock orbitals and its dipole in small fields, in PySCF, 2 runs (23 to 25 atoms): 3,560 to 4,291 s each on 16 vCPUs (AMD EPYC).", "search over the ions' shapes, conformers and spins, with the learned potential OrbMol-v2, 4 runs (5 to 25 atoms): 36 to 321 s each on 4 vCPUs (AMD EPYC).", "ωB97X-D3(BJ) relaxations of a cation, with its vibrations, and its single points in four functionals and with spin–orbit coupling, in PySCF, 2 runs (23 to 25 atoms): 1,365 to 2,931 s each on 16 vCPUs (AMD EPYC, Intel Xeon).", "ωB97X-D3(BJ) relaxations of an anion, with its vibrations, and its single points in four functionals and with spin–orbit coupling, in PySCF, 2 runs (23 to 25 atoms): 3,291 to 4,105 s each on 16 vCPUs (AMD EPYC).", "ωB97X-D3(BJ) relaxations of a neutral species, with its vibrations, and its single points in four functionals and with spin–orbit coupling, and its ions at that structure, its Hartree–Fock orbitals and its dipole in small fields, in PySCF, 2 runs (2 to 5 atoms): 21 to 993 s each on 4 vCPUs (AMD EPYC).", "ωB97X-D3(BJ) relaxations of a cation, with its vibrations, and its single points in four functionals and with spin–orbit coupling, in PySCF, 2 runs (2 to 5 atoms): 26 to 867 s each on 4 vCPUs (AMD EPYC, Intel Xeon).", "ωB97X-D3(BJ) relaxations of an anion, with its vibrations, and its single points in four functionals and with spin–orbit coupling, in PySCF (5 atoms): 1,333 s on 4 vCPUs (AMD EPYC).", "ωB97X-D3(BJ) relaxations of a neutral species, with its vibrations, and its single points in four functionals and with spin–orbit coupling, and its ions at that structure, its Hartree–Fock orbitals and its dipole in small fields, in PySCF (20 atoms): 596 s on 8 vCPUs (AMD EPYC).", "ωB97X-D3(BJ) relaxations of a cation, with its vibrations, and its single points in four functionals and with spin–orbit coupling, in PySCF (20 atoms): 1,053 s on 8 vCPUs (AMD EPYC).", "ωB97X-D3(BJ) relaxations of an anion, in PySCF (20 atoms): 167 s on 8 vCPUs (AMD EPYC).", "ωB97X-D3(BJ) relaxations of an anion, in PySCF (2 atoms): 14 s on 4 vCPUs (AMD EPYC)."]}